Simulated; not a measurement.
{"fragment": "Pt(cyclo[CCHCHCHCH])", "formula": "PtC5H4", "face": "Pt(111)", "about": "Part of a network of reactions for the thermal atomic layer deposition of Pt on itself. The slab was cut from the crystal at rev-vdW-DF2's lattice (a = 3.954 Å), and is 6.8 Å thick, with its lowest 50% of atoms held. In rev-vdW-DF2's tests of this slab with Cl, CO and an adatom, a finer k-mesh than the energies' moved an energy of adsorption by up to 0.02 eV (1.5%), a wider cell (where the site was the same) by 0.03 eV (1.7%), and more held layers by 0.04 eV (2.7%), where the percentages are of those energies' mean size.", "method": "Plane-wave PAW DFT. rev-vdW-DF2 made the structures and vibrations, from starts that learned potentials proposed, and r²SCAN+rVV10, optB88-vdW and RPBE are single points on those structures. optB88-vdW is close kin to rev-vdW-DF2, so their agreement shows little, and RPBE has no dispersion, so it binds large fragments too weakly. A star marks what is adsorbed. Each fragment is alone in its cell on a clean face, where a film that grows is crowded and rough. Energies are electronic, with no zero-point energy unless they say so. The slab is Pt76, with its lowest 38 atoms held, in a cell of 1.29 nm² by 25 Å, with a dipole correction. Its k-mesh is 2×2 shifted for structures and 3×3 shifted for energies, which are extrapolated from a Gaussian smearing of 0.2 eV. Each energy had a search for lower electronic states. rev-vdW-DF2's also tested for a magnet, and the other methods have spin only where it found one. Free molecules and solids were relaxed in rev-vdW-DF2 too, in cells and meshes of their own, and each method has one cutoff for them and the slab. Atoms count as bonded within 1.22 times the sum of their covalent radii plus 0.1 Å, and hollows of different stacking aren't told apart. Wavenumbers are with the slab held still, so by the reduced mass the stretch of a bond to one of its atoms is too low, by up to about half where that atom is much the lighter.", "search": "The learned potential PET-MAD relaxed 112 starts, which were made by docking it at random sites. It then tried 96 changes to the lowest. Another learned potential relaxed 144 more starts. DFT relaxed 5 of the proposed structures.", "known_errors": ["Against 9 binding energies of H, O and small molecules on Ru, Rh and Ir, derived from measurements, the mean absolute error was 0.33 eV (29% of the mean size) in rev-vdW-DF2, 0.49 (43%) in r²SCAN+rVV10, 0.33 (29%) in optB88-vdW and 0.29 (25%) in RPBE. In rev-vdW-DF2, all of them were too strong. RPBE's error is mostly that of NH₃ and two alkanes, which it binds too weakly or not at all. In rev-vdW-DF2, 7 differences between them of over 0.2 eV (0.61 on average) were 25% off, and 100% had the right sign. So rev-vdW-DF2 missed our pass mark (0.2 eV and 25%, with differences under 50% off and 85% right in sign). Trends between faces are barely tested. No measured case had a halogen, a precursor or a large ligand, or was on Mo or a compound.", "In all 26 whole reactions that were checked against tabulated enthalpies (of metal halides, carbonyls and RuO₄), all four methods put the way from the gaseous precursor to the film too far uphill, by a mean 1.6 to 1.9 eV a molecule (47% to 57% of the mean size). Their spread doesn't show this error, and how it's shared among the steps is unknown.", "A random 75 early fragments were searched again, about three times as hard and from another seed. In rev-vdW-DF2 that found a state over 0.1 eV lower (3% of a mean formation energy) in 6 of them, by at most 0.8 eV. The larger ones among them had had about 50 to 65 starts on PET-MAD, where later ones have 112."], "formation_energy_eV": {"reaction": "Pt(solid) + 5 CH4(g) → Pt(cyclo[CCHCHCHCH])* + 8 H2(g)", "rev-vdW-DF2": 5.68, "r²SCAN+rVV10": 6.12, "optB88-vdW": 5.76, "RPBE": 7.5, "range": "1.82 eV, 29% of their mean size (0.44 eV without RPBE)", "signs": "agree"}, "in_rev-vdW-DF2": {"bonded": "Pt to 3 Pt; C to 1 Pt (×5)", "bonds_to_the_slab_Å": {"Pt1–Pt(s)": [2.58, 2.61, 3.04], "C2–Pt(s)": [2.49], "C3–Pt(s)": [2.2], "C5–Pt(s)": [2.24], "C7–Pt(s)": [2.13], "C9–Pt(s)": [2.16]}, "own_bonds_Å": {"Pt1–C2": 1.93, "C2–C3": 1.48, "C3–C5": 1.43, "C5–C7": 1.48, "C2–C9": 1.45, "C7–C9": 1.51}, "bader_charge_e": 0.09, "bader_charges_e": {"Pt1": 0.06, "C2": -0.08, "C3": -0.06, "C5": -0.05, "C7": -0.04, "C9": -0.06}, "work_function_eV": {"clean": 5.95, "with_it": 5.06}, "d_band_centre_of_the_bonded_atoms_when_clean_eV": -2.18, "largest_move_of_a_slab_atom_Å": 0.21, "wavenumbers_cm-1": "63 78 117 138 217 276 309 359 393 563 613 753 806 816 836 877 902 914 956 1013 1040 1132 1216 1242 1314 1327 3017 3079 3093 3106", "poses_and_their_eV_above_it_on_the_structures_mesh": [["Pt to 3 Pt; C to 1 Pt (×5)", 0.0], ["Pt to 3 Pt; C to 1 Pt (×5)", 0.03], ["Pt to 2 Pt; C to 1 Pt (×5)", 0.07], ["Pt to 3 Pt; C to 2 Pt; C to 1 Pt (×2)", 0.19]], "structure_Å": "Pt1 0.00 0.00 2.04; C2 -0.03 -1.92 2.24; C3 1.23 -2.70 2.24; H4 2.17 -2.29 2.60; C5 0.91 -4.09 2.21; H6 1.57 -4.89 2.55; C7 -0.56 -4.27 2.11; H8 -1.03 -5.02 2.76; C9 -1.12 -2.87 2.13; H10 -2.12 -2.68 2.52; Pt(s) -1.51 0.57 0.00; Pt(s) 1.31 -0.52 -0.11; Pt(s) 0.82 2.18 0.09; Pt(s) -1.16 -2.29 0.05; Pt(s) 1.54 -3.39 0.18; Pt(s) -0.82 -5.06 0.15"}, "notes_on_the_results": {"doubts": ["It has a ring that lies on the slab, and holds its Pt by only one carbon, so it's well on the way to splitting."]}, "run_times": ["a search for a fragment's poses with the learned potential PET-MAD (86 atoms): 1,134 s on 16 vCPUs (AMD EPYC).", "relaxations with a learned potential, and not DFT (86 atoms): 13 s on one shared H100.", "rev-vdW-DF2 relaxation of a slab, 6 runs (76 to 86 atoms): 85 to 702 s each on 16 vCPUs (AMD EPYC, Intel Xeon).", "rev-vdW-DF2 single point on a slab, with a search for lower electronic states, 4 runs (76 to 86 atoms): 26 to 1,314 s each on 16 vCPUs (AMD EPYC, Intel Xeon).", "r²SCAN+rVV10 single point on a slab, with a search for lower electronic states, 2 runs (76 to 86 atoms): 201 to 547 s each on 16 vCPUs (AMD EPYC, Intel Xeon).", "optB88-vdW single point on a slab, with a search for lower electronic states, 2 runs (76 to 86 atoms): 90 to 106 s each on 16 vCPUs (AMD EPYC).", "RPBE single point on a slab, with a search for lower electronic states, 2 runs (76 to 86 atoms): 88 to 203 s each on 16 vCPUs (Intel Xeon).", "rev-vdW-DF2 force constants of an adsorbate by finite differences in the DFT code, 2 runs (86 atoms): 822 to 960 s each on 16 vCPUs (AMD EPYC, Intel Xeon)."]}